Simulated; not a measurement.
{"formula": "BaMg2OsH8", "space_group": "P4_2/mmc", "property": "band gap", "method": {"name": "HSE06, without phonons or spin–orbit coupling, but for the values that name the coupling", "program": "dft"}, "notes": ["If this gap lies between the filled and the empty d levels of Os, excitations within that shell can absorb light far below it.", "HSE06's band edges were sought on its k-mesh, at points where the ground state's bands lie at or near their edges, and where its own levels pointed to a narrower gap. So a place that symmetry doesn't fix is usually taken from those bands, and is only rough.", "The change that spin–orbit coupling makes to the gap is from HSE06 made self-consistent with it.", "Coordinates of k are in the reciprocal axes of the conventional cell."], "structure": {"cell": {"a": 4.964, "c": 10.809}, "sites": [["Ba", "2c", 0, 0.5, 0], ["Mg", "4i", 0, 0.5, 0.3604], ["Os", "2e", 0, 0, 0.25], ["H", "4g", 0, 0, 0.0936], ["H", "4k", 0.2498, 0.5, 0.5], ["H", "8n", 0.2436, 0.2436, 0.25]], "relaxed_in": "r²SCAN", "starting_structure": "a measured one from the Crystallography Open Database"}, "values": {"band_gap_eV": 3.31, "gap_type": "indirect", "valence_top_at": "Z", "conduction_bottom_at": "M", "least_direct_gap_eV": 3.49, "least_direct_gap_at": "near k = (0.5, 0.5, 0.25)", "band_gap_with_spin_orbit_eV": 3.23, "least_direct_gap_with_spin_orbit_eV": 3.27}, "ground_state": {"method": "r²SCAN", "program": "dft", "energy_above_hull_meV_per_atom": 0, "band_gap_eV": 2.52, "band_gap_with_spin_orbit_eV": 2.42, "magnetic_order": "none"}, "notes_on_the_results": {"on_the_method": {"known_error": "In our tests on 13 compounds of Ru, Rh or Os without moments, to which it gave under 2.3 eV, HSE06's gap was always wider than the measured one, by 0.35 eV on average."}}, "run_times": {"this_property": ["HSE06 single point with band energies, 2 runs (24 atoms): 13 s (16 k-points, bands at 3 k-points) and 29 s (75 k-points, bands at 7 k-points) on 16 vCPUs (AMD EPYC).", "HSE06+SOC single point with band energies (24 atoms, 16 k-points, bands at 3 k-points): 57 s on 16 vCPUs (AMD EPYC).", "Together these used 26 vCPU-minutes."]}}